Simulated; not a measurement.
{"formula": "Zr2Co3Ni", "space_group": "R-3m", "property": "magnetocrystalline anisotropy and orbital moments", "method": {"name": "r²SCAN with spin–orbit coupling, in the projected form, by second variation, summed by tetrahedra, without the spins' canting", "program": "dft", "known_error": "On 20 ferromagnetic metals in our tests, given their measured structures and orders, it had the measured easy direction for 16 and the anisotropy constant within a factor of two for 10, but another order can reverse its sign. r²SCAN has no unique form for spins that can tilt. On 60 random magnets with small cells, in the DFT code but with smearing, older PAW data and coarser k-meshes, the spin–orbit part in its multicollinear form, which we trust less, differed from the projected form's by a median of 21%, and had the other sign for 6."}, "notes": ["The anisotropy is for 0 K, and includes the dipolar energy. We haven't tested the orbital moments against measurements.", "The remaining notes are on the crystal's structure and ground state.", "r²SCAN puts the magnetic metals Cr, Fe and Co too low in energy beside many of their compounds, so one that has been made can seem unstable, most of all where that element is among its competing phases.", "r²SCAN can give a metal moments that are too large, or that the real one lacks, and can choose the wrong order."], "structure": {"cell": {"a": 4.823, "c": 12.519}, "sites": [["Zr", "6c", 0, 0, 0.3804], ["Co", "9d", 0.5, 0, 0.5], ["Ni", "3a", 0, 0, 0]], "relaxed_in": "r²SCAN", "starting_structure": "a calculated one from the Alexandria database"}, "values": {"anisotropy_constant_MJ_per_m3": -0.98, "anisotropy_energy_meV_per_magnetic_atom": -0.17, "easy_plane_at_right_angles_to": "c", "direction_is_clear_of_the_k_point_error": true, "field_that_turns_it_out_of_the_plane_T": 5.4, "spin_magnetisation_T": 0.46, "orbital_moments_μB": {"spins along c": {"Zr": -0.009, "Co": 0.065, "Ni": 0.008}, "spins along a": {"Zr": -0.018, "Co": 0.075, "Ni": 0.018}}}, "ground_state": {"method": "r²SCAN", "program": "dft", "energy_above_hull_meV_per_atom": 36, "magnetic_order": "ferromagnetic"}, "notes_on_the_results": {"notes": ["Spin–orbit coupling is added to the collinear state by second variation. In r²SCAN the spin moments within atomic spheres are Zr −0.29, Co 1.55, Ni −0.11 μB.", "The spins lie in the plane at right angles to c. Along c they cost 0.171 meV per magnetic atom more, so K = −0.98 MJ/m³, to within about 0.02 from the k-points and how they are summed.", "In meV per magnetic atom, the energy along a less that along c is made of −0.153 from spin–orbit coupling in second variation with smearing, +0.006 from removing the smearing and −0.024 from the dipolar fields between the atoms (without a sample's shape). Half the change in each element's spin–orbit energy is Zr −0.029, Co −0.129, Ni +0.002. That splits what two elements cause together equally between them, and would add up to the first part if second order were exact.", "Orbital moments are means over a site's atoms, projected on orthogonalised (Löwdin) atomic orbitals, in second variation, and positive where parallel to the atom's spin.", "As a magnet it has no easy axis, and so no magnetic hardness.", "The dipolar part is summed over the spin density of the run without spin–orbit coupling. It leaves out each atom's field on itself, taking an atom to be all the points that lie nearest to it. With touching spheres as the atoms, it would be −0.023 meV per magnetic atom, in place of −0.024.", "In its projected form, r²SCAN sees the spin density only along the direction that is being tested, so a tilt of the spins away from that direction has no exchange field. Symmetry lets the spins cant when they lie along some of these directions. The projected form leaves out the energy of that canting, which can exceed the whole anisotropy, and reverse its sign.", "The finest k-mesh has 3,584 points. The directions' energies are summed on it by tetrahedra, which have no smearing but converge more slowly with the k-mesh. The density, the spin and orbital moments and the elements' shares have a Gaussian smearing of 0.1 eV. The PAW data and the cutoff, of 561 eV, are the defaults of the DFT code."]}, "run_times": {"this_property": ["r²SCAN single point (6 atoms, 448 k-points, spin-polarised): 20 s on 4 vCPUs (Intel Xeon).", "NumPy and SciPy, dipolar sum over the spin density: 3 s on 4 vCPUs (Intel Xeon).", "r²SCAN single point with force-theorem magnetic anisotropy, continued from the converged state (6 atoms, 448 k-points, 3,584-point k-mesh for the non-self-consistent bands, spin-polarised): 2.5 min on 4 vCPUs (Intel Xeon).", "Together these used 12 vCPU-minutes."]}}